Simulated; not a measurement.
{"formula": "La2PtO4", "space_group": "Cmce", "property": "phonon spectrum", "method": {"name": "harmonic phonons by finite displacements in r²SCAN", "program": "The DFT code for the forces and phonopy 4.13 for the interpolation, with our own scripts for the force constants and sums", "known_error": "In our tests of r²SCAN on insulators without moments, the highest optical frequency at Γ, without any longitudinal shift, was typically 1.3% from the measured one (91 crystals) and the entropy at 298 K 1.2% (62), with nine in ten within about 6 and 4%, but one soft polar mode was 30% too low."}, "notes": ["The force constants are from frozen waves at 6 distinct wavevectors, on a superlattice that is at least 11 Å across.", "The LO–TO splitting is from Born charges and ε∞ found by perturbation theory with r²SCAN.", "The sums over the modes are given whether or not the crystal survives to each temperature, and leave out anharmonicity and thermal expansion.", "An instability between the calculated wavevectors could be missed, as could a weak one to a uniform strain.", "The Debye temperature is that of a Debye spectrum with the same mean frequency, and can lie far from the usual one, which rests on the sound waves.", "The dispersion's lines are in the reciprocal axes of the conventional cell, and run from Γ up to the wave that doubles the primitive cell. A point with * is interpolated, which is least sure for the lowest branches, and can make a real mode imaginary. At ζ = 0 the longitudinal modes have their shift for that direction.", "Wavevectors q are in the reciprocal axes of the conventional cell.", "The values leave out spin–orbit coupling.", "The remaining notes are on the crystal's structure and ground state.", "With spin–orbit coupling a gap in r²SCAN is usually too narrow, so it needn't be nearer the real one than the gap without."], "caution": "Some of these results are doubtful; see the notes after them.", "values": {"has_imaginary_modes": null, "highest_frequency_cm-1": 607, "optical_frequencies_at_gamma_cm-1": [73, 74, 76, 110, 111, 118, 120, 125, 128, 153, 157, 180, 200, 211, 213, 216, 222, 232, 240, 280, 285, 287, 292, 294, 317, 319, 319, 394, 394, 397, 448, 449, 459, 505, 505, 545, 552, 597, 606], "frequencies_at_zone_boundary_cm-1": {"q = (1, 0, 0)": [13, 24, 52, 53, 59, 108, 114, 119, 123, 125, 128, 128, 154, 157, 180, 184, 201, 211, 213, 216, 221, 282, 284, 285, 286, 308, 313, 319, 321, 331, 392, 392, 397, 449, 450, 505, 505, 545, 548, 551, 597, 606], "q = (0, 0, 1/2)": [43, 43, 73, 73, 90, 90, 108, 108, 135, 135, 137, 137, 148, 148, 166, 166, 203, 203, 223, 223, 232, 232, 280, 280, 313, 313, 348, 348, 364, 364, 386, 386, 396, 396, 508, 508, 517, 517, 560, 560, 585, 585], "q = (1/2, 1/2, 0)": [63, 63, 83, 83, 91, 91, 110, 110, 125, 125, 133, 133, 153, 153, 170, 170, 191, 191, 222, 222, 233, 233, 284, 284, 315, 315, 347, 347, 367, 367, 385, 385, 401, 401, 502, 502, 517, 517, 560, 560, 582, 582], "q = (1/2, 1/2, 1/2)": [81, 81, 92, 92, 95, 95, 95, 95, 105, 105, 107, 107, 155, 155, 187, 187, 196, 196, 219, 219, 235, 235, 322, 322, 331, 331, 345, 345, 387, 387, 388, 388, 406, 406, 490, 490, 497, 497, 497, 497, 607, 607], "q = (1, 0, 1/2)": [82, 82, 86, 86, 97, 97, 112, 112, 118, 118, 129, 129, 160, 160, 174, 174, 176, 176, 218, 218, 238, 238, 286, 286, 322, 322, 345, 345, 362, 362, 386, 386, 406, 406, 498, 498, 518, 518, 560, 560, 580, 580]}, "dispersion_cm-1": {"(ζ, 0, 0)": {"ζ = 0": [0, 0, 0, 73, 76, 77, 110, 111, 118, 120, 125, 128, 153, 157, 180, 200, 211, 213, 216, 222, 240, 280, 285, 286, 287, 294, 317, 319, 319, 322, 394, 394, 397, 448, 449, 505, 505, 545, 547, 552, 597, 606], "ζ = 1/2*": [11, 12, 49, 62, 65, 88, 111, 116, 121, 123, 124, 126, 153, 168, 168, 201, 208, 208, 218, 219, 224, 282, 284, 285, 286, 305, 310, 318, 320, 329, 393, 393, 397, 449, 450, 505, 505, 545, 547, 552, 597, 606], "ζ = 1": [13, 24, 52, 53, 59, 108, 114, 119, 123, 125, 128, 128, 154, 157, 180, 184, 201, 211, 213, 216, 221, 282, 284, 285, 286, 308, 313, 319, 321, 331, 392, 392, 397, 449, 450, 505, 505, 545, 548, 551, 597, 606]}, "(0, ζ, 0)": {"ζ = 0": [0, 0, 0, 73, 74, 84, 110, 111, 118, 120, 125, 128, 153, 158, 180, 200, 211, 213, 217, 222, 232, 240, 280, 285, 287, 292, 294, 319, 319, 386, 394, 395, 397, 448, 449, 459, 505, 545, 552, 584, 597, 606], "ζ = 1/2*": [33, 72, 86, 87, 91, 98, 105, 119, 119, 122, 135, 140, 146, 161, 161, 175, 180, 203, 213, 227, 228, 242, 281, 284, 308, 321, 346, 347, 365, 369, 384, 385, 396, 408, 502, 503, 516, 518, 560, 560, 579, 586], "ζ = 1": [13, 24, 52, 53, 59, 108, 114, 119, 123, 125, 128, 128, 154, 157, 180, 184, 201, 211, 213, 216, 221, 282, 284, 285, 286, 308, 313, 319, 321, 331, 392, 392, 397, 449, 450, 505, 505, 545, 548, 551, 597, 606]}, "(0, 0, ζ)": {"ζ = 0": [0, 0, 0, 74, 76, 82, 110, 111, 118, 120, 125, 128, 153, 157, 182, 200, 211, 213, 216, 222, 232, 240, 281, 285, 287, 292, 294, 317, 319, 386, 394, 396, 397, 448, 449, 459, 505, 545, 552, 585, 597, 606], "ζ = 1/4*": [17, 41, 76, 81, 81, 93, 95, 100, 111, 128, 129, 135, 137, 169, 172, 192, 207, 208, 217, 222, 232, 236, 279, 288, 297, 317, 318, 321, 322, 379, 393, 399, 414, 432, 439, 487, 521, 537, 546, 582, 589, 597], "ζ = 1/2": [43, 43, 73, 73, 90, 90, 108, 108, 135, 135, 137, 137, 148, 148, 166, 166, 203, 203, 223, 223, 232, 232, 280, 280, 313, 313, 348, 348, 364, 364, 386, 386, 396, 396, 508, 508, 517, 517, 560, 560, 585, 585]}}, "density_of_states": {"bin_width_cm-1": 40, "percent_of_modes": [1, 6, 16, 9, 9, 11, 1, 8, 9, 7, 5, 2, 7, 5, 4, 2]}, "mean_frequency_cm-1": 277, "mean_frequency_by_element_cm-1": {"La": 144, "Pt": 130, "O": 380}, "debye_temperature_of_the_mean_frequency_K": 531, "widest_gap_cm-1": 0, "zero_point_energy_meV_per_atom": 51.5, "vibrational_free_energy_meV_per_atom": {"50 K": 51, "100 K": 49, "200 K": 35, "298 K": 14, "600 K": -92, "1000 K": -290}, "vibrational_entropy_J_per_K_mol_atoms": {"50 K": 2.4, "100 K": 7.6, "200 K": 17.4, "298 K": 25.2, "600 K": 41.0, "1000 K": 53.3}, "isochoric_heat_capacity_J_per_K_mol_atoms": {"50 K": 4.7, "100 K": 10.6, "200 K": 17.7, "298 K": 20.9, "600 K": 23.8, "1000 K": 24.5}, "isochoric_specific_heat_at_298_K_J_per_g_K": 0.273, "mean_on_site_force_constant_N_per_m": {"La": 209, "Pt": 283, "O": 152}, "rms_displacement_along_one_axis_at_298_K_Å": null, "rms_displacement_along_one_axis_at_0_K_Å": null, "rms_displacement_by_axis_at_298_K_Å": null}, "structure": {"cell": {"a": 13.118, "b": 5.709, "c": 5.706}, "sites": [["La", "8d", 0.3454, 0, 0], ["Pt", "4a", 0, 0, 0], ["O", "8e", 0.25, 0.2427, 0.25], ["O", "8f", 0, 0.1941, 0.6941]], "relaxed_in": "r²SCAN", "starting_structure": "a calculated one from the Alexandria database"}, "ground_state": {"method": "r²SCAN", "program": "dft", "energy_above_hull_meV_per_atom": 36, "magnetic_order": "none"}, "notes_on_the_results": {"notes": ["The optical frequencies at Γ are without the shift of the longitudinal modes, which takes none above the highest.", "The zone's boundary is listed only where a wave doubles the cell. The softest mode there has 85% of its kinetic energy on La and 15% on O, and moves the atoms mostly along c.", "The spectrum has no gap wider than 6 cm⁻¹.", "A mode at Γ or on the zone's boundary is too soft, beside the calculation's noise, to be sure of its frequency or that it's real, so the displacements are unsettled and may be far off, and the sums at 50 to 200 K are less sure than the rest.", "The remaining notes are on the crystal's structure and ground state.", "Learned potentials relaxed some other structures of this formula and put them higher, and DFT didn't calculate them, so one may still be lower.", "In our tests on compounds of Rh, Ir, Pd, Pt or Au with oxygen or a halogen, so narrow a gap in r²SCAN was typically 45 to 65% narrower than HSE06's, which may itself be too wide."]}, "run_times": {"this_property": ["r²SCAN single point (14 atoms, 256 k-points): 44 s on 4 vCPUs (AMD EPYC).", "r²SCAN single point, 59 runs: from 14 s (14 atoms, 256 k-points) to 53 s (28 atoms, 128 k-points) on 16 vCPUs (AMD EPYC), summing to 37 min.", "r²SCAN DFPT permittivity and Born charges with their ground state (14 atoms, 120 k-points, 8×8×8 k-mesh for the density and further k-points of its own for the field's response): 76 s on 16 vCPUs (AMD EPYC).", "phonopy, phonon spectrum and thermal properties from given force constants (14 atoms): 4 s on 4 vCPUs (AMD EPYC).", "phonopy, phonon density of states from given force constants (14 atoms): 3 s on 4 vCPUs (AMD EPYC).", "phonopy, phonon dispersion from given force constants (14 atoms): 2 s on 4 vCPUs (AMD EPYC).", "Together these used 10 vCPU-hours."]}}